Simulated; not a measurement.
{"formula": "NaDySe2", "space_group": "R-3m", "property": "point defect", "of": {"defect": "Mg on Na's site"}, "method": {"name": "r²SCAN+rVV10 supercell at one k-point, searched from several starting structures in PBEsol, corrected for its size, and set against HSE06's band edges", "program": "VASP 6.6.1, with our DFT code for the band edges and the permittivity, and pydefect 0.10.1 for the correction"}, "notes": ["Charges from +1 to −1 were calculated, in a supercell of 48 atoms whose images lie 11.0 Å apart. There, at one mean-value k-point, away from Γ, VASP relaxed nine defect structures with PBEsol, and then, with r²SCAN+rVV10, the best at each charge that the defect held. A relaxation stops, often at its first step in the second functional, once it is predicted to gain under 4 meV more in the first or 8 meV in the second, and that gain is counted. One that runs out of steps may have up to 50 meV left. The size correction (after Kumagai and Oba) uses a static permittivity of 8.8 to 15.2 by axis.", "The remaining notes are on the crystal's structure and ground state.", "Dy is calculated as trivalent, with its 4f electrons held in the core, so their moment and levels are left out. Its PAW file is pslibrary's, regenerated with an added f projector that was set by agreement with VASP.", "The gap in r²SCAN+rVV10 is usually too narrow, but the 4f levels that are left out, above all Pr's and Tb's, can really lie inside a wide gap, and make the real one narrower still."], "caution": "Some of these results are doubtful; see the notes after them.", "values": {"host_band_gap_eV": 2.62, "stable_charges": [1, 0], "transition_levels": [{"charges": "+1/0", "above_valence_band_eV": 2.58, "below_conduction_band_eV": 0.04, "kind": "shallow donor"}], "formation_energy_with_fermi_level_at_valence_band_top_eV": {"+1": -1.89, "0": 0.68}, "formation_energy_with_fermi_level_in_mid_gap_eV": -0.58, "growth_for_these_energies": {"favours_the_defect": "most", "chemical_potentials_from_elements_at_0_K_eV": {"Mg": 0.0, "Na": -0.84}, "in_equilibrium_with": ["elemental Mg", "solid Dy₅Se₆ from Alexandria", "solid MgSe from the Materials Project"]}}, "structure": {"cell": {"a": 4.103, "c": 20.584}, "sites": [["Na", "3a", 0, 0, 0], ["Dy", "3b", 0, 0, 0.5], ["Se", "6c", 0, 0, 0.2442]], "relaxed_in": "r²SCAN+rVV10", "starting_structure": "a calculated one from the Materials Project"}, "ground_state": {"method": "r²SCAN+rVV10", "program": "our DFT code", "energy_above_hull_meV_per_atom": 0, "magnetic_order_without_4f_moments": "none"}, "notes_on_the_results": {"notes": ["Aligned by the mean electrostatic potential, HSE06's valence-band top lies 0.27 eV below r²SCAN+rVV10's, and its conduction-band bottom 0.16 eV above r²SCAN+rVV10's, whose gap is 2.19 eV with the supercell's settings. The 4f electrons of Dy are held in the core, so any band edge, level or trapping that they would bring is left out. Unless it is said below, a deep level stays put while those edges move, so its depth changes by that edge's shift.", "The level (+1/0) is shallow: no deeper state of its electron was found by a search that began in PBEsol, and a hydrogen-like model with a calculated band mass of 0.48 free-electron masses binds it by roughly 0.04 eV.", "At a charge of +1, it has 6 Se at 2.86 Å, where Na had 6 Se at 3.00 Å.", "At a charge of −1 the extra electrons spread widely from each of the search's usual starting structures that settled in PBEsol, whose conduction band lies too low. So three distorted starting structures were relaxed again at a k-point where that band lies 0.29 eV higher. None gave a settled structure with those electrons localised in the gap. A DX centre isn't ruled out.", "With the Fermi level less than 1.89 eV above the valence-band top its energy is below zero, so it would form until it had pushed the Fermi level back.", "Only the nearest neighbours are listed, so longer bonds may be left out. HSE06 often makes so wide a gap too narrow, by a few tenths of an eV or, in the widest, by over 2 eV, so levels may lie further from one edge or both than is given, and one just inside the true gap may be missed. The edges' error also passes into the formation energies of charged states, and of those with a shallow or localised carrier."], "on_the_method": {"known_error": "Twenty donors' levels were 0.15 eV from measured ones on average, but the seven deeper than 0.1 eV were 0.4 off and the worst 1.4; formation energies were 0.5 eV off for Schottky and Frenkel pairs, nearly all in halides, and a like calculation of neutral oxygen vacancies was 0.8 eV off."}}, "run_times": {"this_property": ["Our DFT code, r²SCAN single point, 2 runs (4 atoms): 6 s (108 k-points) and 8 s (400 k-points) on 4 vCPUs (AMD EPYC).", "Our DFT code, r²SCAN single point with band energies, 3 runs (4 atoms): from 6 s (108 k-points, bands at 8 k-points) to 7 s (196 k-points, bands at 4 k-points) on 4 vCPUs (AMD EPYC), summing to 20 s.", "Our DFT code, HSE06 single point (4 atoms, 108 k-points): 13 s on 16 vCPUs (AMD EPYC).", "Our DFT code, r²SCAN DFPT Γ-point phonons, permittivity and Born charges with their ground state (4 atoms, 108 k-points, 864-point k-mesh for the field's response in a reduced basis, 1,176-point k-mesh for the sum of the electric susceptibility): 4.5 min on 4 vCPUs (AMD EPYC).", "pydefect, finite-size charge corrections, 8 runs: 2 to 3 s each on 4 vCPUs (AMD EPYC), summing to 19 s.", "Its runs, timed or not, include those on the perfect crystal, and any on an element, but not those behind its hull of competing phases."]}}